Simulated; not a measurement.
{"formula": "Eu2Ge", "space_group": "Pnma", "property": "electric field gradients and quadrupole couplings", "method": {"name": "r²SCAN", "program": "dft", "known_error": "In our tests on 74 crystals, none a known magnet or with a U, 83 quadrupole couplings lay typically 10% from the measured ones, but small ones can be far off, and in four salts with nearly degenerate d orbitals Fe's Mössbauer splittings were mostly 1.6 to 3 times too large."}, "notes": ["The gradients are for atoms at rest. Vzz is the tensor's principal value of largest size. A coupling is the size of eQVzz/h, for the isotope's tabulated quadrupole moment Q (Stone, IAEA, INDC(NDS)-0833, 2021). A site's number counts its element's sites in the structure's order.", "Spin–orbit coupling is left out, which can move the gradients at and beside Eu. In our tests it moved some heavy elements' by next to nothing, and Bi's in Bi₂Se₃ by over half.", "We haven't compared a gradient at Eu with measurement, so the known error doesn't cover it.", "The gradients are those of the magnetic state, whose order, uneven filling of the orbitals or slight distortion can give a site a gradient or an asymmetry that the structure's symmetry forbids. Where it makes a site's atoms differ, the largest is given. An NQR line leaves out the hyperfine field of that order, which would split it.", "The remaining notes are on the crystal's structure and ground state.", "r²SCAN puts Eu's filled 4f levels too high, which narrows the gap of a compound of divalent Eu or closes it, and its volume can be 5% too small.", "r²SCAN can choose the wrong magnetic order in a metal."], "caution": "Some of these results are doubtful; see the notes after them.", "structure": {"cell": {"a": 7.693, "b": 4.928, "c": 9.433}, "sites": [["Eu", "4c", 0.0249, 0.25, 0.1787], ["Eu", "4c", 0.1522, 0.25, 0.5765], ["Ge", "4c", 0.2467, 0.25, 0.8922]], "relaxed_in": "r²SCAN", "starting_structure": "a measured one from the Crystallography Open Database"}, "values": {"sites": {"Eu1": {"Vzz_1e21_V_per_m2": 5.58, "asymmetry": 0.28, "Vzz_axis": "towards a neighbouring Ge", "isotope": "151Eu", "quadrupole_coupling_size_MHz": 122, "highest_NQR_line_MHz": 36.0}, "Eu2": {"Vzz_1e21_V_per_m2": 7.03, "asymmetry": 0.57, "Vzz_axis": "at 69° to its shortest bond (to Ge)", "isotope": "151Eu", "quadrupole_coupling_size_MHz": 153, "highest_NQR_line_MHz": 43.6}, "Ge": {"Vzz_1e21_V_per_m2": 1.43, "asymmetry": 0.25, "isotope": "73Ge", "quadrupole_coupling_size_MHz": 6.8, "highest_NQR_line_MHz": 1.13}}}, "ground_state": {"method": "r²SCAN", "program": "dft", "energy_above_hull_meV_per_atom": 0, "magnetic_order": "ferromagnetic"}, "notes_on_the_results": {"notes": ["At Ge, a coarser mesh of k-points may change the gradient by up to a quarter, or by 0.04 × 10²¹ V/m² where it is small."]}, "run_times": {"this_property": ["r²SCAN single point with electric field gradients, 2 runs (12 atoms, spin-polarised): 76 s (240 k-points) and 2.5 min (540 k-points) on 16 vCPUs (AMD EPYC)."]}}